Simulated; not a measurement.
{"formula": "Ba4HfTi3O12", "space_group": "I4mm", "property": "surface energy and band edges", "of": {"face": "(0 0 1)", "terminations": ["Ba4O, with 3 O at 0.12 Å beneath it as cut", "HfTiO8, with 2 Ti at 0.15 Å beneath it as cut"]}, "method": {"name": "r²SCAN on a slab", "program": "dft"}, "notes": ["Those differ slightly, which adds to the error of any difference between the runs, and can by itself fail a check.", "The cut breaks 24.6 Ba–O (2.83 to 2.84 Å), 4.6 Ti–O (2.04 to 2.27 Å) and 1.5 Hf–O (2.13 Å) bonds per nm², for the two new faces together.", "The slab's two sides differ, so its energy and stress are their means, and any pair of numbers is in the order of the terminations.", "The slab is bare and stoichiometric. A learned potential (PET-OMat) chose its cut.", "The values leave out spin–orbit coupling.", "The remaining notes are on the crystal's structure and ground state.", "The gap in r²SCAN is typically 20 to 30% too narrow, by our tests."], "caution": "Some of these results are doubtful; see the notes after them.", "structure": {"cell": {"a": 8.061, "c": 8.185}, "sites": [["Ba", "8c", 0.2493, 0.2493, 0], ["Hf", "2a", 0, 0, 0.2527], ["Ti", "2a", 0, 0, 0.7507], ["Ti", "4b", 0, 0.5, 0.2377], ["O", "2a", 0, 0, 0.0001], ["O", "2a", 0, 0, 0.5129], ["O", "4b", 0, 0.5, 0.0154], ["O", "8d", 0.2496, 0, 0.7557], ["O", "8d", 0.2574, 0, 0.2584]], "relaxed_in": "r²SCAN", "starting_structure": "an ordered model of a disordered alloy, made by putting other elements into a structure from the Materials Project or the Crystallography Open Database and relaxing it with the learned potential PET-OMat", "slab": {"atoms": 100, "thickness_A": 20.5, "surface_cell": {"a": 8.06, "b": 8.06, "gamma": 90.0}}}, "values": {"mean_surface_energy_J_per_m2": null, "ionisation_energy_eV": null, "electron_affinity_eV": null}, "ground_state": {"method": "r²SCAN", "program": "dft", "energy_above_hull_meV_per_atom": 8, "magnetic_order": "none"}, "notes_on_the_results": {"notes": ["As cut, the slab has an electric field inside, from a polar cut or from charge that passes between its sides, and it wasn't relaxed. Another termination of this face needn't have one. Such a field tilts a slab's levels, and makes its energy depend on its thickness. So its figures are unreliable, and none is given as a value."], "on_the_method": {"known_error": "None applies, since it gives no value."}}, "run_times": {"this_property": ["The learned potential PET-OMat, first guess at the structure, which DFT may not use (20 atoms): 8 s on 4 vCPUs (Intel Xeon).", "The learned potential PET-OMat, screening and relaxations of candidate slabs, 6 runs (at most 128 atoms): from 68 s (1 face) to 6.4 min (12 faces) on 16 vCPUs (AMD EPYC), summing to 15 min.", "r²SCAN single point, 23 runs: from 18 s (40 atoms, 9 k-points, cell with vacuum) to 11 min (120 atoms, 40 k-points, cell with vacuum) on 16 vCPUs, summing to 40 min.", "r²SCAN single point, 7 runs: from 20 s to 28 s (both of those: 20 atoms, 45 k-points) on 4 vCPUs (AMD EPYC), summing to 2.8 min.", "r²SCAN relaxation in a fixed cell, 6 runs (cell with vacuum): from 32 s (40 atoms, 9 k-points, 7 steps) to 77 s (60 atoms, 9 k-points, 8 steps) on 16 vCPUs (AMD EPYC), summing to 5.0 min.", "r²SCAN single point with band energies, 3 runs (9 k-points, cell with vacuum): from 54 s (60 atoms, bands at 13 k-points) to 2.4 min (100 atoms, bands at 16 k-points) on 16 vCPUs (AMD EPYC), summing to 4.5 min.", "r²SCAN single point with band energies, 2 runs (20 atoms, bands at 1 k-point): 15 s (3×3×3 k-mesh) and 16 s (32 k-points) on 4 vCPUs (AMD EPYC).", "HSE06 single point (20 atoms, 32 k-points): 25 s on 16 vCPUs (AMD EPYC).", "HSE06 single point, 3 runs (4 k-points, cell with vacuum): from 7.5 min (40 atoms) to 21 min (60 atoms) on 16 vCPUs (AMD EPYC), summing to 38 min.", "r²SCAN single point, 2 runs (100 atoms, cell with vacuum): 3.3 min (9 k-points) and 8.1 min (49 k-points) on 16 vCPUs (AMD EPYC).", "Together these used 31 vCPU-hours.", "These runs were for 8 cuts of its faces together."]}}